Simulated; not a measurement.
{"formula": "AgCrP2O7", "space_group": "P2_1/c", "property": "altermagnetism and spin splitting", "method": {"name": "r²SCAN+U (U = 1 eV on Cr)", "program": "dft", "known_error": "Its classing of a given order agreed with a second analysis for all 137 antiferromagnets in our tests, and r²SCAN overstated the largest splitting by 40% in the one metal that we set against photoemission (Yang et al., arXiv:2405.12575)."}, "notes": ["These values belong to the calculated collinear order, which may well not be the real one, and another order would have others.", "The remaining notes are on the crystal's structure and ground state.", "In our tests on oxides, the gap in r²SCAN with a U missed measured ones by 0.5 eV on average, and was about as often too wide as too narrow.", "r²SCAN+U can choose the wrong magnetic order, or give one to a crystal that really has none."], "caution": "Some of these results are doubtful; see the notes after them.", "values": {"is_altermagnet": true, "largest_spin_moment_within_a_sphere_μB": 2.42, "wave_type": "d", "mean_splitting_in_the_top_1_eV_of_filled_states_eV": 0.009, "mean_splitting_in_the_bottom_1_eV_of_empty_states_eV": 0.014, "largest_splitting_in_those_filled_states_eV": 0.064, "is_clearly_below_other_sorts_of_order": false, "best_other_order_less_best_altermagnet_meV_per_magnetic_atom": 0.0}, "structure": {"cell": {"a": 7.323, "b": 7.949, "c": 9.504, "beta": 111.84}, "sites": [["Ag", "4e", 0.2007, 0.0282, 0.1847], ["Cr", "4e", 0.2402, 0.0057, 0.7506], ["P", "4e", 0.1749, 0.7067, 0.9533], ["P", "4e", 0.4233, 0.2468, 0.0443], ["O", "4e", 0.0348, 0.584, 0.8445], ["O", "4e", 0.1443, 0.6099, 0.3989], ["O", "4e", 0.1846, 0.6967, 0.1153], ["O", "4e", 0.307, 0.2076, 0.8791], ["O", "4e", 0.3124, 0.1325, 0.6044], ["O", "4e", 0.383, 0.6518, 0.9467], ["O", "4e", 0.4918, 0.0884, 0.1422]], "relaxed_in": "r²SCAN+U (U = 1 eV on Cr)", "starting_structure": "a guess, made by putting other elements into another crystal's structure, and relaxing or resizing it with learned potentials"}, "ground_state": {"method": "r²SCAN+U", "program": "dft", "energy_above_hull_meV_per_atom": 0, "magnetic_order": "antiferromagnetic"}, "notes_on_the_results": {"notes": ["In the calculated order, spins are parallel out to 4.85 Å, and opposed in all of the Cr–Cr pairs at 5.31 Å and in all at 5.51 Å. The real crystal's pattern can be another.", "It is an altermagnet, of d-wave type. No translation or inversion takes one spin's atoms to the other's, but a twofold screw rotation does. So the two spins' bands are split, with a sign that changes across two surfaces through Γ. Of the orders that were searched, the best that isn't an altermagnet lies within 0.5 meV per Cr of it, which is too close to rank. That compares the best order of each sort on the structure and k-points of the search's rougher runs, and so leaves out what each gains by relaxing. An order that alternates from cell to cell is no altermagnet. For each of the 7 distinct ways to double the cell, the one that is most like this order was also run, with no atom moved from this order's own relaxed structure. The lowest of those, which alternates across the (001) planes, lies within 0.5 meV per Cr of it, which is too close to rank. The energy that is given for the best other order counts the lowest of the doubled cells too.", "The splittings leave out spin–orbit coupling, and are between each band and the same band of the other spin at its k-point. A mean splitting is over a mesh of 251 k-points that is skewed to keep off the planes where symmetry allows no splitting. The largest splitting found in the top 1 eV of the filled states is 0.064 eV, between −0.89 and −0.82 eV from the valence top, at a point near k = (0.33, 0.36, −0.19). Bands are paired in order of energy, which understates a splitting where they cross. Here k is in the reciprocal axes of the conventional cell."]}, "run_times": {"this_property": ["r²SCAN+U single point with band energies (44 atoms, 80 k-points, bands at 125 k-points, spin-polarised): 2.1 min on 16 vCPUs (AMD EPYC).", "r²SCAN+U single point, 8 runs (spin-polarised): from 39 s (44 atoms, 48 k-points) to 2.1 min (88 atoms, 24 k-points) on 16 vCPUs (AMD EPYC), summing to 12 min.", "Together these used 3.7 vCPU-hours."]}}